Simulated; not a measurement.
{"formula": "Ca4Ga2Sn5", "space_group": "P2/m", "property": "optical response and colour of a metal", "method": {"name": "r²SCAN", "program": "dft", "known_error": "In our tests on 21 metals, its reflectance near 633 nm missed the measured one by 4 percentage points in the median, but by 19 to 28 in copper, TiN and AuAl₂, and in an earlier test by 38 in VN."}, "notes": ["The spectrum is that of independent particles, without local fields or spin–orbit coupling. The free electrons' damping isn't calculated, but taken as 0.1 eV. The transitions between bands are smeared by 0.1 eV, and their lifetimes, which would smooth peaks and dips, are left out.", "A reflectance is a flat surface's at normal incidence, and the colour is that of its mirror reflection in daylight. They and ε are means over polarisations. The film is free-standing and has that mean ε, and the sunlight is AM1.5G. The sphere is far smaller than the wavelength, and a value for a range is a mean over photon energy.", "The lowest plasmon is taken as the first energy at which ε₁ rises through zero with an ε₂ under 2, or under 5 if that zero is sharp. The strongest peak of energy loss can lie far higher. Over 8 eV ε₁ often grazes zero, so the plasmon can be many eV wide, and another zero could have counted. Its energy hasn't been tested against measurement."], "structure": {"cell": {"a": 7.556, "b": 4.607, "c": 8.732, "beta": 89.96}, "sites": [["Ca", "2m", 0.2458, 0, 0.6159], ["Ca", "2m", 0.2813, 0, 0.134], ["Ga", "2n", 0.4229, 0.5, 0.3804], ["Sn", "1b", 0, 0.5, 0], ["Sn", "2n", 0.0751, 0.5, 0.3452], ["Sn", "2n", 0.3801, 0.5, 0.8719]], "relaxed_in": "r²SCAN", "starting_structure": "a calculated one from the Alexandria database"}, "values": {"unscreened_plasma_energy_of_free_electrons_eV": 3.35, "least_unscreened_plasma_energy_over_polarisations_eV": 3.06, "polarisation_of_plasmon_and_onset": "in the direction in which the crystal conducts best", "lowest_plasmon_eV": 12.23, "interband_onset_eV": null, "reflectance_percent": {"450 nm": 51, "550 nm": 54, "633 nm": 52, "650 nm": 51}, "permittivity_at_633_nm": {"ε1": -0.3, "ε2": 21}, "interband_ε2": {"0.5 eV": 49, "0.75 eV": 34, "1 eV": 25, "1.25 eV": 24, "1.5 eV": 21, "2 eV": 21, "3 eV": 12, "5 eV": 6.1}, "plasmonic_quality_−ε1/ε2_at_633_nm": 0.01, "colour_CIELAB": {"L*": 78, "a*": -1, "b*": 3, "C*": 3}, "sunlight_absorbed_by_an_opaque_piece_percent": 46, "daylight_through_a_10_nm_film_percent": 23, "width_of_hyperbolic_range_eV": 0.0, "absorption_of_a_small_sphere_in_water_um2_per_um3": {"400 to 700 nm": 13, "700 to 1350 nm": 7.2}, "mean_interband_ε2_from_800_to_2500_nm": 29}, "ground_state": {"method": "r²SCAN", "program": "dft", "energy_above_hull_meV_per_atom": 55, "magnetic_order": "none"}, "notes_on_the_results": {"notes": ["The free electrons' plasma energy is 3.35 eV (3.7 at 27° from c, 3.3 along b and 3.1 at 27° from a). The plasmon is given for light polarised in the direction in which the crystal conducts best. That polarisation's ε₁ first rises through zero at 1.03 eV, but with an ε₂ of 42 that is too damped to count as a plasmon. The lowest zero that is sharp, or has little loss, is the plasmon at 12.23 eV.", "For light polarised in the direction in which the crystal conducts best, the ε₂ of the transitions between bands is already over 1 at 0.3 eV, the lowest energy that is looked at, so no onset is given. A clear window, in which it stays under 1 just above the plasmon, is looked for only where the plasmon lies under 5 eV.", "At 633 nm, by axis, ε is −9.0 + 32i at 40° from c, −1.3 + 27i at 40° from a and 9.5 + 4.7i along b. Depending on the polarisation, the reflectance runs from 29 to 66%, a contrast of 37 points.", "Between 0.5 and 5 eV, a small sphere of it in water absorbs with its most prominent peak at 1.20 eV, where its cross-section for each volume is 9.7 μm² per μm³ and ε is −1.7 + 5.1i for the polarisation that absorbs most. By 5 eV that cross-section has risen further, to 89. The sphere's plasmon needs ε₁ near −3.5 and a small ε₂.", "From 0.57 eV to 4.75 eV, ε₁ is negative for one polarisation and positive for another, and that is the widest of several such stretches. But to count as hyperbolic it has to be larger in size than ε₂ in both, and no such range is 0.05 eV wide. Within that stretch it comes nearest at 2.72 eV, where ε is −11 + 14i at 38° from c and 5.4 + 6.5i along b."]}, "run_times": {"this_property": ["r²SCAN single point with independent-particle optics (11 atoms, 210 k-points, 105-point k-mesh for the optics, 173 bands, k·p interpolation between the k-points): 48 s on 16 vCPUs (AMD EPYC)."]}}